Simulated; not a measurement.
{"series": "The ions of M(O)H3, in the gas", "what_changes": "the central atom, M", "about": "These values are gathered from the members' own records, and the series may have further members that aren't given here. A pair of members is compared in the methods that have both. The methods disagree on it if two put it in opposite orders, each by more than any stated margin, and it's otherwise too close to tell if one is within that margin. Signs are counted likewise. A percentage is null where the mean size is within the margin. Agreement between methods doesn't show that they're right.", "quantities": [{"quantity": "the vertical ionisation energy, in eV", "methods_and_checks": ["Single points in PySCF, in a triple-zeta basis with diffuse functions (quadruple zeta for CCSD(T)), on ωB97X-D3(BJ) structures, with a shared spin–orbit shift and, unless the value is vertical, zero-point energy. A member may never have been made. The check that follows covers only the members that are marked as within it. On 24 measured vertical ionisation energies of transition metals' compounds (d⁰ and d¹⁰ halides and oxides, metallocenes and two carbonyls), ωB97M-V is off by a mean of 0.22 eV (2.3%), which passes the limit of 5% that was set beforehand, as do its trends."], "members": [{"member": "V(O)H3", "note": "In the reference determinant of CCSD(T), V(O)H3⁺ at the neutral's structure is a mixture of spins (⟨S²⟩ is 0.98, against 0.75 for a pure doublet), which makes CCSD(T) and B2GP-PLYP-D3(BJ) less sure.", "ωB97M-V": 12.0, "PBE0-D3(BJ)": 11.78, "r²SCAN-D4": 11.71, "B2GP-PLYP-D3(BJ)": 12.08, "CCSD(T)": 11.75}, {"member": "Nb(O)H3", "ωB97M-V": 11.73, "PBE0-D3(BJ)": 11.45, "r²SCAN-D4": 11.3, "B2GP-PLYP-D3(BJ)": 11.48, "CCSD(T)": 11.53}], "agreement": {"margin": 0.05, "all methods": {"on_each_member's_sign": {"agree": 2, "disagree": 0}, "on_each_pair's_order": {"agree": 1, "disagree": 0}}, "PBE0-D3(BJ) against ωB97M-V": {"on_each_member's_sign": {"agree": 2, "disagree": 0}, "on_each_pair's_order": {"agree": 1, "disagree": 0}, "mean_difference": -0.25, "mean_absolute_difference_as_percent_of_the_mean_size": 2.1, "mean_absolute_difference_in_changes_between_members_as_percent_of_their_mean_size": 22.2}, "r²SCAN-D4 against ωB97M-V": {"on_each_member's_sign": {"agree": 2, "disagree": 0}, "on_each_pair's_order": {"agree": 1, "disagree": 0}, "mean_difference": -0.36, "mean_absolute_difference_as_percent_of_the_mean_size": 3.0, "mean_absolute_difference_in_changes_between_members_as_percent_of_their_mean_size": 51.9}, "B2GP-PLYP-D3(BJ) against ωB97M-V": {"on_each_member's_sign": {"agree": 2, "disagree": 0}, "on_each_pair's_order": {"agree": 1, "disagree": 0}, "mean_difference": -0.085, "mean_absolute_difference_as_percent_of_the_mean_size": 1.4, "mean_absolute_difference_in_changes_between_members_as_percent_of_their_mean_size": 122.2}, "CCSD(T) against ωB97M-V": {"on_each_member's_sign": {"agree": 2, "disagree": 0}, "on_each_pair's_order": {"agree": 1, "disagree": 0}, "mean_difference": -0.225, "mean_absolute_difference_as_percent_of_the_mean_size": 1.9, "mean_absolute_difference_in_changes_between_members_as_percent_of_their_mean_size": 18.5}}}, {"quantity": "the adiabatic ionisation energy, in eV", "methods_and_checks": ["Single points in PySCF, in a triple-zeta basis with diffuse functions (quadruple zeta for CCSD(T)), on ωB97X-D3(BJ) structures, with a shared spin–orbit shift and, unless the value is vertical, zero-point energy. A member may never have been made. Each ion has the lowest form that any start reached. Other isomers weren't searched for, and may lie lower. The check that follows covers only the members that are marked as within it. On 23 measured adiabatic ionisation energies of transition metals' compounds (small oxides, carbonyls, Cp compounds and three monofluorides), ωB97M-V is off by a mean of 0.22 eV (2.9%), which passes the limit of 5% that was set beforehand, as do its trends."], "members": [{"member": "V(O)H3", "note": "V(O)H3⁺ has 1 stretched or broken V–H bond (2.60 Å), 1 new O–H contact at a bonding distance (0.96 Å) and 1 new H–H contact at a bonding distance (0.77 Å). So this value isn't comparable with an intact ion's. ωB97M-V is 0.76 eV from CCSD(T) for this value, so the main value is unsure. CCSD(T) is unsure, since its triples move it by 1.20 eV for this value. Its own record has more doubts.", "ωB97M-V": 7.06, "PBE0-D3(BJ)": 7.06, "r²SCAN-D4": 7.82, "B2GP-PLYP-D3(BJ)": 7.94, "CCSD(T)": 7.82}, {"member": "Nb(O)H3", "note": "Nb(O)H3⁺ has 1 new H–H contact at a bonding distance (0.79 Å). So this value isn't comparable with an intact ion's.", "ωB97M-V": 8.32, "PBE0-D3(BJ)": 8.26, "r²SCAN-D4": 8.33, "B2GP-PLYP-D3(BJ)": 8.25, "CCSD(T)": 8.32}], "agreement": {"margin": 0.05, "all methods": {"on_each_member's_sign": {"agree": 2, "disagree": 0}, "on_each_pair's_order": {"agree": 1, "disagree": 0}}, "PBE0-D3(BJ) against ωB97M-V": {"on_each_member's_sign": {"agree": 2, "disagree": 0}, "on_each_pair's_order": {"agree": 1, "disagree": 0}, "mean_difference": -0.03, "mean_absolute_difference_as_percent_of_the_mean_size": 0.4, "mean_absolute_difference_in_changes_between_members_as_percent_of_their_mean_size": 4.8}, "r²SCAN-D4 against ωB97M-V": {"on_each_member's_sign": {"agree": 2, "disagree": 0}, "on_each_pair's_order": {"agree": 1, "disagree": 0}, "mean_difference": 0.385, "mean_absolute_difference_as_percent_of_the_mean_size": 5.0, "mean_absolute_difference_in_changes_between_members_as_percent_of_their_mean_size": 59.5}, "B2GP-PLYP-D3(BJ) against ωB97M-V": {"on_each_member's_sign": {"agree": 2, "disagree": 0}, "on_each_pair's_order": {"agree": 1, "disagree": 0}, "mean_difference": 0.405, "mean_absolute_difference_as_percent_of_the_mean_size": 6.2, "mean_absolute_difference_in_changes_between_members_as_percent_of_their_mean_size": 75.4}, "CCSD(T) against ωB97M-V": {"on_each_member's_sign": {"agree": 2, "disagree": 0}, "on_each_pair's_order": {"agree": 1, "disagree": 0}, "mean_difference": 0.38, "mean_absolute_difference_as_percent_of_the_mean_size": 4.9, "mean_absolute_difference_in_changes_between_members_as_percent_of_their_mean_size": 60.3}}}, {"quantity": "the adiabatic electron affinity, in eV", "methods_and_checks": ["Single points in PySCF, in a triple-zeta basis with diffuse functions (quadruple zeta for CCSD(T)), on ωB97X-D3(BJ) structures, with a shared spin–orbit shift and, unless the value is vertical, zero-point energy. A member may never have been made. Each ion has the lowest form that any start reached. Other isomers weren't searched for, and may lie lower. The check that follows covers only the members that are marked as within it. On 36 measured adiabatic electron affinities of transition metals' compounds (mostly oxides and carbonyls, with only two halides), ωB97M-V is off by a mean of 0.20 eV (9.8%), which passes the limit of 12% that was set beforehand, as do its trends."], "members": [{"member": "V(O)H3", "ωB97M-V": 2.45, "PBE0-D3(BJ)": 2.38, "r²SCAN-D4": 2.14, "B2GP-PLYP-D3(BJ)": 1.95, "CCSD(T)": 2.21}, {"member": "Nb(O)H3", "ωB97M-V": 1.62, "PBE0-D3(BJ)": 1.54, "r²SCAN-D4": 1.49, "B2GP-PLYP-D3(BJ)": 1.43, "CCSD(T)": 1.54}], "agreement": {"margin": 0.05, "all methods": {"on_each_member's_sign": {"agree": 2, "disagree": 0}, "on_each_pair's_order": {"agree": 1, "disagree": 0}}, "PBE0-D3(BJ) against ωB97M-V": {"on_each_member's_sign": {"agree": 2, "disagree": 0}, "on_each_pair's_order": {"agree": 1, "disagree": 0}, "mean_difference": -0.075, "mean_absolute_difference_as_percent_of_the_mean_size": 3.7, "mean_absolute_difference_in_changes_between_members_as_percent_of_their_mean_size": 1.2}, "r²SCAN-D4 against ωB97M-V": {"on_each_member's_sign": {"agree": 2, "disagree": 0}, "on_each_pair's_order": {"agree": 1, "disagree": 0}, "mean_difference": -0.22, "mean_absolute_difference_as_percent_of_the_mean_size": 10.8, "mean_absolute_difference_in_changes_between_members_as_percent_of_their_mean_size": 21.7}, "B2GP-PLYP-D3(BJ) against ωB97M-V": {"on_each_member's_sign": {"agree": 2, "disagree": 0}, "on_each_pair's_order": {"agree": 1, "disagree": 0}, "mean_difference": -0.345, "mean_absolute_difference_as_percent_of_the_mean_size": 17.0, "mean_absolute_difference_in_changes_between_members_as_percent_of_their_mean_size": 37.3}, "CCSD(T) against ωB97M-V": {"on_each_member's_sign": {"agree": 2, "disagree": 0}, "on_each_pair's_order": {"agree": 1, "disagree": 0}, "mean_difference": -0.16, "mean_absolute_difference_as_percent_of_the_mean_size": 7.9, "mean_absolute_difference_in_changes_between_members_as_percent_of_their_mean_size": 19.3}}}, {"quantity": "the peak of the total cross section for ionisation by electrons, in Å²", "methods_and_checks": ["The binary-encounter-Bethe (BEB) model, on PySCF's Hartree–Fock orbitals with its threshold moved to DFT's ionisation energy, or on G₀W₀'s levels from ωB97X-D3(BJ). Both have core potentials beyond Ne. On 1 measured peak cross section of a transition metal's compound, BEB on Hartree–Fock's levels is off by 0.30 Å² (2.0%), but that is too few to judge."], "members": [{"member": "V(O)H3", "BEB on Hartree–Fock's levels": 5.98, "BEB on G₀W₀'s levels": 6.43}, {"member": "Nb(O)H3", "BEB on Hartree–Fock's levels": 6.98, "BEB on G₀W₀'s levels": 7.62}], "agreement": {"BEB on G₀W₀'s levels against BEB on Hartree–Fock's levels": {"on_each_member's_sign": {"agree": 2, "disagree": 0}, "on_each_pair's_order": {"agree": 1, "disagree": 0}, "mean_difference": 0.545, "mean_absolute_difference_as_percent_of_the_mean_size": 8.4, "mean_absolute_difference_in_changes_between_members_as_percent_of_their_mean_size": 19.0}}}, {"quantity": "the mean static electronic polarisability, in Å³", "methods_and_checks": ["ωB97M-V without its VV10 term, in PySCF, with all electrons in x2c-TZVPPall and diffuse functions. The polarisability is the electronic part alone, from the dipole in small static fields. The check that follows covers only the members that are marked as within it. On 16 measured polarisabilities (of hydrides, halides, three metallocenes and OsO4), ωB97M-V is off by a mean of 0.31 Å³ (3.6%), which passes the limit of 6% that was set beforehand, as do its trends."], "members": [{"member": "V(O)H3", "ωB97M-V": 6.48}, {"member": "Nb(O)H3", "ωB97M-V": 7.22}]}]}